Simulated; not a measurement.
{"formula": "Ag2PS5", "space_group": "Cm", "property": "Bader charges", "method": {"name": "r²SCAN+rVV10, with Bader's analysis of the density", "program": "our DFT code", "known_error": "In our tests on over 100 crystals, our DFT code's and VASP's mean charges of an element differed by 0.01 e in the median, and by about 0.3 e at most, in perchlorates, where our DFT code's match a calculation with all the electrons."}, "notes": ["Sites are numbered by element in the order of the structure's list, and are given only where an element's atoms differ by 0.05 e or more.", "A Bader charge is not an oxidation state: in a salt it's usually smaller, and in an alloy it also counts how the atoms share the space.", "Our own script averages the atoms' charges, and gives any maximum of the density on a bond between two like atoms of a non-metal or metalloid to those atoms.", "Electrons between the atoms, as in an electride, count as an atom's unless the density has a maximum there."], "caution": "The crystal's structure or ground state is in some doubt; see the notes after the results.", "structure": {"cell": {"a": 7.622, "b": 9.842, "c": 5.519, "beta": 122.11}, "sites": [["Ag", "4b", 0, 0.2363, 0], ["P", "2a", 0.2551, 0, 0.6144], ["S", "2a", -0.1034, 0, 0.7905], ["S", "2a", 0.4312, 0, 0.0421], ["S", "2a", 0.9248, 0, 0.4476], ["S", "4b", 0.3099, 0.18, 0.4817]], "relaxed_in": "r²SCAN+rVV10", "starting_structure": "a calculated one from the Alexandria database"}, "values": {"mean_charges_e": {"Ag": 0.51, "P": 1.53, "S": -0.51}, "charges_of_unlike_sites_e": {"S1": -0.26, "S2": -0.76, "S3": -0.25, "S4": -0.64}, "mean_basin_volumes_Å3": {"Ag": 21.4, "P": 10.5, "S": 24.4}}, "ground_state": {"method": "r²SCAN+rVV10", "program": "our DFT code", "energy_above_hull_meV_per_atom": 106, "magnetic_order": "none"}, "notes_on_the_results": {"notes": ["The remaining notes are on the crystal's structure and ground state.", "The crystal's relaxation moved far from the starting structure."]}, "run_times": {"this_property": ["Our DFT code, r²SCAN+rVV10 single point with Bader charges (8 atoms, 480 k-points): 18 s on 16 vCPUs (AMD EPYC)."]}}